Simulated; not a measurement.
{"formula": "Ba2Ge", "space_group": "Pnma", "property": "point defect", "of": {"defect": "N on Ge's site"}, "method": {"name": "r²SCAN supercell at one k-point, searched from several starting structures in PBEsol, corrected for its size, and set against HSE06's band edges", "program": "VASP 6.6.1, with our DFT code for the band edges and the permittivity, and pydefect 0.10.1 for the correction", "known_error": "Twenty donors' levels were 0.15 eV from measured ones on average, but the seven deeper than 0.1 eV were 0.4 off and the worst 1.4; formation energies were 0.5 eV off for Schottky and Frenkel pairs, nearly all in halides, and a like calculation of neutral oxygen vacancies was 0.8 eV off."}, "notes": ["N₂ is taken as no richer than at 1000 K and 1 bar, and all else is at 0 K.", "Only the nearest neighbours are listed, so longer bonds may be left out."], "caution": "Some of these results are doubtful; see the notes after them.", "structure": {"cell": {"a": 8.485, "b": 5.443, "c": 10.143}, "sites": [["Ba", "4c", 0.0173, 0.25, 0.1716], ["Ba", "4c", 0.1466, 0.25, 0.5846], ["Ge", "4c", 0.2491, 0.25, 0.9017]], "relaxed_in": "r²SCAN", "starting_structure": "a measured one from the Crystallography Open Database"}, "values": {"host_band_gap_eV": 0.31, "stable_charges": [1, 0], "further_charges_may_be_stable": true, "transition_levels": [{"charges": "+1/0", "above_valence_band_eV": 0.31, "below_conduction_band_eV": 0.0, "kind": "shallow donor"}], "formation_energy_with_fermi_level_at_valence_band_top_eV": {"+1": 1.02, "0": 1.33, "-1": 2.18}, "formation_energy_with_fermi_level_in_mid_gap_eV": 1.18, "growth_for_these_energies": {"favours_the_defect": "most", "chemical_potentials_from_elements_at_0_K_eV": {"N": -1.23, "Ge": -1.38}, "in_equilibrium_with": ["solid Ba₂N from the Materials Project"]}}, "ground_state": {"method": "r²SCAN", "program": "our DFT code", "energy_above_hull_meV_per_atom": 0, "magnetic_order": "none"}, "notes_on_the_results": {"notes": ["Charges from +1 to −1 were calculated, in a supercell of 48 atoms whose images lie 13.2 Å apart. There, at one mean-value k-point, away from Γ, VASP relaxed eleven defect structures with PBEsol, and then, with r²SCAN, the best at each charge that the defect held. A relaxation stops, often at its first step in the second functional, once it is predicted to gain under 4 meV more in the first or 8 meV in the second, and that gain is counted. One that runs out of steps may have up to 50 meV left. The size correction (after Kumagai and Oba) uses a static permittivity of 25 to 38 by axis, from our DFT code's perturbation theory with r²SCAN. That functional gives this crystal a direct gap of only 0.19 eV, so the permittivity is a rough one, from a coarse k-mesh that avoids the points of high symmetry.", "Aligned by the mean electrostatic potential, HSE06's valence-band top lies 0.15 eV below r²SCAN's, and its conduction-band bottom 0.01 eV above r²SCAN's, whose gap is 0.15 eV with the supercell's settings. Unless it is said below, a deep level stays put while those edges move, so its depth changes by that edge's shift.", "The level (+1/0) is shallow: no deeper state of its electron was found by a search that began in PBEsol, and a hydrogen-like model with a calculated band mass of 0.28 free-electron masses binds it by under 0.01 eV. No negative state was found to be stable in the gap (though the crossing (+1/−1) lies only 0.27 eV inside the conduction band).", "At a charge of +1, it has 5 Ba at 2.73 to 2.93 Å, where Ge had 7 Ba at 3.33 to 3.61 Å (of which 2 Ba are now 4.40 Å away), and lies 0.6 Å off the site, and one Ba atom has moved 1.0 Å towards the defect's site.", "At a charge of −1 it or the atoms near it can rearrange, but the best such structure that was found misses being stable by 0.54 eV where it comes nearest: it has 5 Ba at 2.54 to 2.71 Å, where Ge had 7 Ba at 3.33 to 3.61 Å (of which 3 Ba are now 4.85 to 5.53 Å away), and lies 2.0 Å off the site, and one Ba atom has moved 0.8 Å towards the defect's site.", "At a charge of −1 the extra electrons spread widely from each of the search's usual starting structures that settled in PBEsol, whose conduction band lies too low. So four distorted starting structures were relaxed again at a k-point where that band lies 0.28 eV higher. The lowest structure that kept those electrons localised gave no such state back at the usual k-point, with its atoms held. A DX centre isn't ruled out.", "The remaining notes are on the crystal's structure and ground state.", "In r²SCAN, a gap as narrow as this crystal's is often half the real one, or less."]}, "run_times": {"this_property": ["Our DFT code, r²SCAN single point, 2 runs (12 atoms): 12 s (24 k-points) and 19 s (90 k-points) on 4 vCPUs (AMD EPYC).", "Our DFT code, HSE06 single point with band energies, 2 runs (12 atoms, 32 k-points): 1.9 min (bands at 2 k-points) and 2.0 min (bands at 4 k-points) on 32 vCPUs (AMD EPYC).", "Our DFT code, r²SCAN single point with band energies (12 atoms, 54 k-points, bands at 4 k-points): 17 s on 4 vCPUs (AMD EPYC).", "Our DFT code, r²SCAN DFPT permittivity and Born charges with their ground state (12 atoms, 24 k-points): 3.1 min on 16 vCPUs (AMD EPYC).", "Our DFT code, r²SCAN DFPT Γ-point phonons with their ground state (12 atoms, 24 k-points): 9.8 min on 16 vCPUs (AMD EPYC).", "pydefect, finite-size charge corrections, 11 runs: 2 to 3 s each on 4 vCPUs (AMD EPYC), summing to 27 s.", "Its runs, timed or not, include those on the perfect crystal, and any on an element, but not those behind its hull of competing phases."]}}